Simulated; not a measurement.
{"formula": "C15H13ClO4", "space_group": "P-1", "property": "relaxed structure and formation energy", "method": {"name": "r²SCAN+rVV10", "program": "dft", "known_error": "On molecular and organic crystals with hydrogen in our tests, none with a Hubbard U, it put 14 formation energies 0.1 eV per atom below their measured enthalpies, and made volumes 5% too small, on average. Its competing phases and elements may have used any of our builds. Put on one zero, their energies agreed within 0.13 meV per atom in nine of ten, but about one magnetic run in fifty ended in another state."}, "notes": ["The hull is built from a list of measured and predicted phases of these elements, in the same method. Most of those were relaxed by a learned potential and then loosely by DFT, which in a few left the potential's cell as it was.", "The formation energy leaves out zero-point energy, which matters with so much hydrogen.", "The cohesive energy is relative to free atoms, and not to free molecules.", "An organic compound can lie far above the hull and still keep, since its bonds change only over high barriers.", "The groups are judged by their atoms' distances, and leave out bonds to metals.", "A label such as C1 counts that element's sites, in the structure's order.", "The formation energy is relative to graphite, H₂ molecules, O₂ molecules and Cl₂ molecules.", "Our list of phases has no other structure of this formula, so none was compared.", "In a crystal of molecules, the gap in r²SCAN+rVV10 was typically 35 to 45% narrower than by G₀W₀ in our tests."], "structure": {"cell": {"a": 7.807, "b": 9.169, "c": 9.827, "alpha": 102.44, "beta": 105.3, "gamma": 105.5}, "sites": [["C", "2i", 0.0281, 0.128, 0.3529], ["C", "2i", 0.0465, 0.3067, 0.8959], ["C", "2i", 0.0972, 0.83, 0.1992], ["C", "2i", 0.1249, 0.3279, 0.0592], ["C", "2i", 0.1511, 0.4893, 0.7383], ["C", "2i", 0.156, 0.4473, 0.8685], ["C", "2i", 0.1764, 0.9588, 0.1417], ["C", "2i", 0.1895, 0.859, 0.3587], ["C", "2i", 0.2293, 0.132, 0.3798], ["C", "2i", 0.272, 0.6355, 0.7476], ["C", "2i", 0.2831, 0.4895, 0.1313], ["C", "2i", 0.2881, 0.5539, 0.0056], ["C", "2i", 0.3727, 0.2896, 0.4812], ["C", "2i", 0.3968, 0.7437, 0.8839], ["C", "2i", 0.4037, 0.7009, 0.0116], ["H", "2i", 0.001, 0.1452, 0.4572], ["H", "2i", 0.0087, 0.2241, 0.3089], ["H", "2i", 0.012, 0.3181, 0.106], ["H", "2i", 0.0515, 0.4106, 0.6321], ["H", "2i", 0.0749, 0.9834, 0.7264], ["H", "2i", 0.1742, 0.2298, 0.0746], ["H", "2i", 0.2567, 0.5684, 0.218], ["H", "2i", 0.2677, 0.6692, 0.6478], ["H", "2i", 0.3484, 0.3172, 0.5865], ["H", "2i", 0.3559, 0.3813, 0.4296], ["H", "2i", 0.4199, 0.4791, 0.1836], ["H", "2i", 0.4872, 0.8593, 0.891], ["H", "2i", 0.5151, 0.2857, 0.501], ["O", "2i", 0.1751, 0.9466, 0.0163], ["O", "2i", 0.2103, 0.7577, 0.4168], ["O", "2i", 0.2642, 0.0121, 0.446], ["O", "2i", 0.2692, 0.1048, 0.2445], ["Cl", "2i", 0.4457, 0.1665, 0.8167]], "relaxed_in": "r²SCAN+rVV10", "before_relaxation": {"source": "a measured one from the Crystallography Open Database", "space_group": "P-1", "cell": {"a": 8.009, "b": 9.297, "c": 10.001, "alpha": 102, "beta": 105.98, "gamma": 106.01}, "sites": [["C", "2i", 0.027, 0.1214, 0.3476], ["C", "2i", 0.0457, 0.3065, 0.8928], ["C", "2i", 0.0958, 0.8272, 0.1998], ["C", "2i", 0.1259, 0.3296, 0.0556], ["C", "2i", 0.1474, 0.4876, 0.7369], ["C", "2i", 0.1544, 0.4468, 0.8658], ["C", "2i", 0.1751, 0.9559, 0.1435], ["C", "2i", 0.1877, 0.8573, 0.3587], ["C", "2i", 0.2245, 0.127, 0.3771], ["C", "2i", 0.2676, 0.6321, 0.7459], ["C", "2i", 0.2825, 0.4891, 0.1252], ["C", "2i", 0.2859, 0.5522, 0.0004], ["C", "2i", 0.3676, 0.2827, 0.4778], ["C", "2i", 0.3924, 0.7381, 0.8788], ["C", "2i", 0.4009, 0.697, 0.0055], ["H", "2i", 0.003, 0.1382, 0.4395], ["H", "2i", 0.0088, 0.204, 0.3045], ["H", "2i", 0.0286, 0.3264, 0.0993], ["H", "2i", 0.057, 0.4204, 0.6419], ["H", "2i", 0.059, 0.9815, 0.7204], ["H", "2i", 0.1741, 0.2451, 0.072], ["H", "2i", 0.2565, 0.5589, 0.1999], ["H", "2i", 0.2641, 0.6589, 0.6588], ["H", "2i", 0.3489, 0.3056, 0.5716], ["H", "2i", 0.3549, 0.3657, 0.4336], ["H", "2i", 0.4023, 0.4775, 0.1715], ["H", "2i", 0.4713, 0.8377, 0.8832], ["H", "2i", 0.4921, 0.2782, 0.4936], ["O", "2i", 0.175, 0.9433, 0.0214], ["O", "2i", 0.2104, 0.7594, 0.417], ["O", "2i", 0.2588, 0.0097, 0.4439], ["O", "2i", 0.2635, 0.1009, 0.2445], ["Cl", "2i", 0.4467, 0.1716, 0.8257]]}}, "values": {"formation_energy_eV_per_atom": -0.272, "energy_above_hull_meV_per_atom": 211, "cohesive_energy_eV_per_atom": 5.08, "band_gap_eV": 2.71, "gap_is_direct": false, "least_direct_gap_eV": 2.78, "density_g_per_cm3": 1.56, "volume_Å3_per_atom": 9.43, "magnetic_order": "none", "covalent_groups_of_non_metals_per_formula_unit": {"C15H13ClO4": 1}, "dimensions_of_bonding": 0, "is_polar": false, "nearest_neighbours_Å": {"C–H": 1.08, "C–O": 1.21, "C–C": 1.38, "C–Cl": 1.74}, "neighbours": {"C1 and C13": "3 H at 1.09 Å and 1 C at 1.50 to 1.51 Å", "C2, C3, C6 and C12": "3 C at 1.38 to 1.51 Å", "C4 and C11": "2 H at 1.09 to 1.10 Å (105 to 106° apart) and 2 C at 1.48 to 1.53 Å (C–C–C 104 to 108°)", "C5, C10 and C14": "1 H at 1.08 Å and 2 C at 1.38 to 1.41 Å (C–C–C 119 to 121°)", "C7": "2 O at 1.21 and 1.36 Å and 1 C at 1.48 Å", "C8": "2 O at 1.21 and 1.35 Å and 1 C at 1.47 Å", "C9": "2 O at 1.43 and 1.44 Å and 2 C at 1.50 and 1.51 Å", "C15": "2 C at 1.38 and 1.39 Å (121° apart) and 1 Cl at 1.74 Å", "H1, H2, H3, H4, H5, H6, H7, H8, H9, H10, H11, H12 and H13": "1 C at 1.08 to 1.10 Å", "O1 and O2": "1 C at 1.21 Å", "O3 and O4": "2 C at 1.35 to 1.44 Å (118° apart)", "Cl": "1 C at 1.74 Å"}, "lowest_mixture_of_other_formulas": [{"formula": "(H3O)Cl·3H2O", "space_group": "P2_1", "share_of_atoms": 0.424, "formation_energy_eV_per_atom": -1.045, "structure_is_by_analogy": true}, {"formula": "C", "share_of_atoms": 0.424}, {"formula": "CH4", "space_group": "I-43m", "share_of_atoms": 0.151, "formation_energy_eV_per_atom": -0.258, "structure_is_from": "the Materials Project"}], "energy_above_that_mixture_meV_per_atom": 211}, "measured": ["Measured at 180 K: a = 8.009 Å, b = 9.297 Å, c = 10.001 Å, α = 102.00°, β = 105.98° and γ = 106.01° (Journal of Organic Chemistry, 2009; COD 4025036). The relaxed volume is 5.0% smaller. In the measured cell, the relaxed fractional coordinates put every atom but H within 0.09 Å of its measured place, and every H within 0.20 Å. A measured place of H is often rough, above all where it was found with X-rays, which hardly see H and put it too near the atom that it is bonded to."], "notes_on_the_results": {"notes": ["DFT reaches this structure both by itself and after a learned potential has taken the relaxation's first steps. No distortion of lower symmetry was looked for, except any that an order of spins or orbitals brings, so the crystal may be unstable against one.", "The strongest bonds, judged by their lengths, form separate C₁₅H₁₃O₄Cl groups, and the shortest contact between those is H–O at 2.26 Å. Between atoms other than H it is O–O at 3.10 Å.", "No moments survive from a start with parallel spins.", "The band gap is indirect, from the zone-boundary point k = (−0.5, 0.5, 0.5) to the zone-boundary point k = (0, 0.5, −0.5). The least direct gap lies at a point near k = (0.19, 0.48, −0.44). Here k is in the reciprocal axes of the conventional cell."]}, "run_times": {"relaxation_and_ground_state": ["The learned potential PET-MAD, first guess at the structure, which DFT may not use (66 atoms): 52 s on 4 vCPUs (AMD EPYC).", "r²SCAN+rVV10 single point, 2 runs (66 atoms, 18 k-points, spin-polarised): 13 to 21 s each on 16 vCPUs (Intel Xeon).", "r²SCAN+rVV10 relaxation, 4 runs (66 atoms): from 11 s (18 k-points, 2 steps) to 38 s (18 k-points, 15 steps) on 16 vCPUs, summing to 94 s.", "r²SCAN+rVV10 single point with band energies, 2 runs (66 atoms, 18 k-points): 21 s (bands at 77 k-points) and 39 s (bands at 59 k-points) on 16 vCPUs.", "Together these used 54 vCPU-minutes."]}}